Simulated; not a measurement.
{"formula": "K3TlMn2Cl9", "space_group": "P-3m1", "property": "electric field gradients and quadrupole couplings", "method": {"name": "r²SCAN+U+rVV10 (U = 1.7 eV on Mn)", "program": "dft", "known_error": "In our tests on 74 crystals, none a known magnet or with a U, 83 quadrupole couplings lay typically 10% from the measured ones, but small ones can be far off, and in four salts with nearly degenerate d orbitals Fe's Mössbauer splittings were mostly 1.6 to 3 times too large."}, "notes": ["The gradients are for atoms at rest. Vzz is the tensor's principal value of largest size. A coupling is the size of eQVzz/h, for the isotope's tabulated quadrupole moment Q (Stone, IAEA, INDC(NDS)-0833, 2021). A site's number counts its element's sites in the structure's order.", "Spin–orbit coupling is left out, which can move the gradients at and beside Tl. In our tests it moved some heavy elements' by next to nothing, and Bi's in Bi₂Se₃ by over half.", "We haven't compared a gradient at Tl with measurement, so the known error doesn't cover it.", "The gradients are those of the magnetic state, whose order, uneven filling of the orbitals or slight distortion can give a site a gradient or an asymmetry that the structure's symmetry forbids. Where it makes a site's atoms differ, the largest is given. An NQR line leaves out the hyperfine field of that order, which would split it.", "The remaining notes are on the crystal's structure and ground state.", "r²SCAN+U+rVV10 can choose the wrong magnetic order, or give one to a crystal that really has none."], "caution": "The crystal's structure or ground state is in some doubt; see the notes after the results.", "structure": {"cell": {"a": 7.18, "c": 9.203}, "sites": [["K", "1a", 0, 0, 0], ["K", "2d", "1/3", "2/3", 0.2928], ["Tl", "1b", 0, 0, 0.5], ["Mn", "2d", "1/3", "2/3", 0.8426], ["Cl", "3e", 0.5, 0, 0], ["Cl", "6i", 0.1717, 0.8283, 0.6915]], "relaxed_in": "r²SCAN+U+rVV10 (U = 1.7 eV on Mn)", "starting_structure": "a calculated one from the Alexandria database"}, "values": {"sites": {"K1": {"Vzz_1e21_V_per_m2": -0.24, "asymmetry": 0.0, "isotope": "39K", "quadrupole_coupling_size_MHz": 0.355, "highest_NQR_line_MHz": 0.178}, "K2": {"Vzz_1e21_V_per_m2": 0.32, "asymmetry": 0.0, "isotope": "39K", "quadrupole_coupling_size_MHz": 0.473, "highest_NQR_line_MHz": 0.236}, "Tl": {"Vzz_1e21_V_per_m2": -5.89, "asymmetry": 0.0}, "Mn": {"Vzz_1e21_V_per_m2": 0.15, "asymmetry": 0.0, "isotope": "55Mn", "quadrupole_coupling_size_MHz": 1.2, "highest_NQR_line_MHz": 0.36}, "Cl1": {"Vzz_1e21_V_per_m2": 9.5, "asymmetry": 0.07, "Vzz_axis": "towards a neighbouring Mn", "isotope": "35Cl", "quadrupole_coupling_size_MHz": 18.8, "highest_NQR_line_MHz": 9.39}, "Cl2": {"Vzz_1e21_V_per_m2": 11.6, "asymmetry": 0.09, "Vzz_axis": "towards a neighbouring Mn", "isotope": "35Cl", "quadrupole_coupling_size_MHz": 22.9, "highest_NQR_line_MHz": 11.4}}}, "ground_state": {"method": "r²SCAN+U+rVV10", "program": "dft", "energy_above_hull_meV_per_atom": 79, "magnetic_order": "antiferromagnetic"}, "notes_on_the_results": {"notes": ["By Löwdin's projections, Cl1's p orbital along the axis of Vzz holds 1.81 electrons, and the two across it 1.95 each on average; Cl2's p orbital along the axis of Vzz holds 1.72 electrons, and the two across it 1.94 each on average. These counts move charge from anions to cations, so they compare only between sites with like neighbours, and to about 0.03 electron. In our tests such counts followed large changes of a gradient, but not always those of about 10%.", "At K1, K2, Tl and Mn, a coarser mesh of k-points may change the gradient by up to a quarter, or by 0.04 × 10²¹ V/m² where it is small.", "The remaining notes are on the crystal's structure and ground state.", "The crystal's relaxation moved far from the starting structure.", "The electrons with a U may settle in several states, and this is the lowest that a search found in this cell.", "The crystal comes out as a metal with its U, which suits insulators: a U favours moments, and an order of charges or orbitals that would open a gap can be missed."]}, "run_times": {"this_property": ["r²SCAN+U+rVV10 single point with electric field gradients, 2 runs (30 atoms, spin-polarised): 32 s (72 k-points) and 76 s (144 k-points) on 16 vCPUs (Intel Xeon).", "r²SCAN+U+rVV10 single point (30 atoms, 144 k-points, spin-polarised): 1.8 min on 16 vCPUs (Intel Xeon).", "Together these used 57 vCPU-minutes."]}}